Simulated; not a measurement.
{"formula": "Ti5Pd6Cu", "space_group": "Immm", "property": "plasma frequency and Fermi velocity", "method": {"name": "r²SCAN", "program": "The DFT code and BoltzTraP2 26.3.1", "known_error": "In our tests on 28 metals, its plasma frequencies missed the measured ones by 13% in the median and were mostly too high, most of all in the magnets Fe and FeSn, at 1.7 and 2.6 times the measured."}, "notes": ["BoltzTraP2 interpolated the bands from 13248 irreducible k-points. The sums over the Fermi surface are at 300 K, without spin–orbit coupling. The plasma frequency is Drude's, unscreened. All electrons are taken to have one mean free path λ, which isn't calculated. Correlations that make electrons heavier are left out.", "These are the figures of the magnetic order that is given, and can change much with that order.", "The remaining notes are on the crystal's structure and ground state.", "r²SCAN can give a metal moments that are too large, or that the real one lacks, and can choose the wrong order."], "caution": "The crystal's structure or ground state is in some doubt; see the notes after the results.", "structure": {"cell": {"a": 3.974, "b": 7.557, "c": 11.987}, "sites": [["Ti", "2a", 0, 0, 0], ["Ti", "4i", 0, 0, 0.3354], ["Ti", "4j", 0.5, 0, 0.162], ["Pd", "4h", 0, 0.2408, 0.5], ["Pd", "8l", 0, 0.2551, 0.167], ["Cu", "2d", 0.5, 0, 0.5]], "relaxed_in": "r²SCAN", "starting_structure": "a calculated one from the Alexandria database"}, "values": {"plasma_frequency_eV": 2.66, "rms_fermi_velocity_1e5_m_per_s": 2.3, "resistivity_times_mean_free_path_1e-16_ohm_m2": 19.6, "lowest_plasma_frequency_eV": 2.49, "highest_plasma_frequency_eV": 2.74, "resistivity_times_mean_free_path_along_best_axis_1e-16_ohm_m2": 17.1, "resistivity_times_mean_free_path_along_worst_axis_1e-16_ohm_m2": 23.4}, "ground_state": {"method": "r²SCAN", "program": "dft", "energy_above_hull_meV_per_atom": 45, "magnetic_order": "antiferromagnetic", "kind_of_order_is_decided_in_this_method": false}, "notes_on_the_results": {"notes": ["The plasma frequency is 2.74 eV along a, 2.73 along c and 2.49 along b, with a root mean square of 2.66. On their own k-mesh, these sums have 0.76 states per eV and atom at the Fermi level.", "The resistivity times λ is 17.1 × 10⁻¹⁶ Ω m² along a, 19.4 along c and 23.4 along b, with a harmonic mean of 19.6.", "The remaining notes are on the crystal's structure and ground state.", "The magnetic order is undecided, since the lowest states are too close to rank with confidence."]}, "run_times": {"this_property": ["r²SCAN single point with band energies, 106 runs (24 atoms, 270 k-points, spin-polarised): from 49 s (bands at 48 k-points) to 8.0 min (bands at 233 k-points) on 16 vCPUs, summing to 4.0 h.", "BoltzTraP2, band interpolation and Boltzmann transport, 5 runs (24 atoms): from 6 s (32 bands, 48 irreducible k-points) to 24 s (34 bands, 1,782 irreducible k-points) on 4 vCPUs (Intel Xeon), summing to 51 s.", "BoltzTraP2, band interpolation and Boltzmann transport, 2 runs (24 atoms, 34 bands): 94 s (4,888 irreducible k-points) and 14 min (13,248 irreducible k-points) on 32 vCPUs (Intel Xeon).", "Together these used 72 vCPU-hours."]}}